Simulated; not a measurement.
{"formula": "RbCuPdS5", "space_group": "P2_1/m", "property": "band gap", "method": {"name": "HSE06, without phonons or spin–orbit coupling, but for the values that name the coupling", "program": "dft", "known_error": "In our tests on nine compounds of Pd, Pt or Ir without moments, none an oxide, fluoride or chloride, HSE06 missed the measured gap by 0.3 eV on average, either way."}, "notes": ["HSE06's band edges were sought on its k-mesh, at points where the ground state's bands lie at or near their edges, and where its own levels pointed to a narrower gap. So a place that symmetry doesn't fix is usually taken from those bands, and is only rough.", "Coordinates of k are in the reciprocal axes of the conventional cell."], "structure": {"cell": {"a": 6.123, "b": 6.813, "c": 8.709, "beta": 101.57}, "sites": [["Rb", "2e", 0.2308, 0.25, 0.4442], ["Cu", "2e", 0.4155, 0.25, 0.8894], ["Pd", "2a", 0, 0, 0], ["S", "2e", 0.5638, 0.25, 0.1535], ["S", "2e", 0.7822, 0.25, 0.6194], ["S", "2e", 0.7815, 0.25, 0.8536], ["S", "4f", 0.2113, 0.5149, 0.8007]], "relaxed_in": "r²SCAN", "starting_structure": "a guess, made by putting other elements into another crystal's structure, and relaxing or resizing it with learned potentials"}, "values": {"band_gap_eV": 2.01, "gap_type": "indirect", "valence_top_at": "near k = (0.5, 0.42, 0)", "conduction_bottom_at": "near k = (0.5, 0.42, −0.5)", "least_direct_gap_eV": 2.05, "least_direct_gap_at": "near k = (0.5, 0.42, 0)", "band_gap_with_spin_orbit_eV": 2.01}, "ground_state": {"method": "r²SCAN", "program": "dft", "energy_above_hull_meV_per_atom": 0, "band_gap_eV": 1.28, "magnetic_order": "none"}, "notes_on_the_results": {"notes": ["Spin–orbit coupling doesn't change the gap in r²SCAN on this structure, and so is taken not to change HSE06's."]}, "run_times": {"this_property": ["HSE06 single point with band energies (16 atoms, 40 k-points, bands at 9 k-points): 25 s on 16 vCPUs (AMD EPYC).", "r²SCAN+SOC single point with band energies (16 atoms, 24 k-points, with a search for the band edges over many further k-points): 14 s on 16 vCPUs (AMD EPYC).", "Together these used 10 vCPU-minutes.", "Of these, the runs added for a study of the band edges with spin–orbit coupling (methods run: r²SCAN+SOC) used 3.7 vCPU-minutes.", "A calculation may also rest on runs that weren't added for it."]}}